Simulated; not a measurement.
{"material": "amorphous In₄₆Ga₂₇Zn₂₇ oxide", "nominal_atomic_percent": {"Ga": 11.42, "In": 19.45, "O": 57.72, "Zn": 11.42}, "how_its_cells_were_made": "The learned potential PET-MAD-S 1.6 cooled 6 melts of about 98 atoms (starting temperature 3200 to 3400 K) at 71 to 74 K/ps, with its pressure corrected to DFT's, to 45% of their starting temperature, and then to 300 K in a few ps. VASP, in r²SCAN+rVV10 without spin, then relaxed each glass's atoms and volume at 0 K. Springs kept the hot anions from pairing. So fast a quench leaves more disorder than a real glass has, and the composition may really crystallise or unmix.", "cell": "Number 6 of 6. One cell's values scatter about the glass's.", "atoms_in_the_cell": {"Ga": 11, "In": 19, "O": 56, "Zn": 11}, "structure": {"method": "A learned potential's quench, last relaxed in r²SCAN+rVV10 by our DFT code.", "cubic_cell_side_angstrom": 10.667, "positions_angstrom": {"Ga": [[2.39, 4.13, 0.71], [7.49, 8.93, 3.75], [5.94, 9.76, 1.59], [6.06, 5.04, 8.59], [5.18, 3.94, 0.7], [1.88, 9.78, 4.21], [4.62, 4.15, 3.54], [9.54, 2.95, 5.4], [4.11, 7.07, 0.84], [4.85, 7.6, 7.38], [5.38, 10.5, 7.46]], "In": [[8.53, 8.94, 6.76], [9.23, 5.78, 7.82], [1.54, 7.57, 6.24], [2.99, 9.82, 9.24], [7.11, 5.96, 5.39], [0.63, 1.19, 10.39], [1.83, 2.59, 4.85], [4.71, 7.56, 4.2], [7.58, 3.16, 2.89], [0.77, 0.11, 7.04], [2.12, 6.52, 9.17], [3.4, 2.59, 8.49], [8.76, 1.76, 8.01], [7.15, 8.35, 9.71], [4.88, 0.7, 4.06], [7.2, 6.25, 1.65], [6.31, 2.8, 6.43], [10.12, 6.03, 0.56], [8.47, 0.64, 0.9]], "O": [[7.31, 4.85, 7.23], [0.7, 6.1, 7.65], [3.57, 6.87, 2.58], [4.43, 0.69, 8.81], [2.78, 0.79, 4.27], [1.09, 5.11, 1.67], [2.35, 3.29, 6.79], [0.14, 1.39, 5.41], [1.68, 1.21, 8.56], [3.41, 7.91, 10.05], [0.75, 7.56, 10.66], [5.85, 6.88, 8.75], [9.36, 2.0, 10.07], [5.64, 9.38, 3.65], [6.02, 4.68, 2.28], [9.87, 3.51, 7.18], [8.57, 9.77, 4.9], [9.56, 10.51, 7.87], [3.0, 8.49, 4.86], [8.89, 7.82, 8.53], [0.64, 9.93, 2.9], [3.89, 5.34, 0.24], [2.92, 4.31, 4.35], [7.73, 9.87, 2.22], [5.98, 7.71, 5.93], [4.84, 3.98, 7.59], [1.4, 2.51, 1.12], [7.27, 7.12, 3.55], [10.12, 10.14, 0.15], [5.11, 5.45, 4.84], [0.85, 6.6, 4.51], [7.02, 2.33, 0.97], [8.88, 4.59, 1.69], [4.79, 0.48, 1.96], [5.77, 2.73, 4.15], [1.34, 8.92, 8.21], [5.76, 7.92, 1.0], [2.02, 4.3, 9.48], [0.66, 9.38, 5.59], [8.43, 7.33, 0.48], [4.29, 2.6, 10.4], [3.76, 3.39, 2.02], [9.57, 4.86, 9.62], [5.21, 1.0, 6.09], [6.7, 10.29, 10.57], [4.04, 9.21, 7.47], [8.11, 1.91, 5.9], [8.96, 6.83, 5.97], [6.85, 9.54, 7.89], [6.57, 4.69, 10.3], [8.34, 4.38, 4.54], [3.3, 6.54, 7.2], [0.14, 3.72, 4.2], [6.82, 2.17, 8.45], [9.25, 1.76, 2.69], [2.26, 10.56, 0.39]], "Zn": [[8.29, 3.65, 10.53], [0.87, 4.05, 7.92], [3.57, 4.85, 6.22], [10.57, 3.36, 2.26], [5.92, 1.4, 10.02], [10.36, 8.82, 9.35], [0.91, 9.19, 1.17], [3.29, 1.44, 1.24], [9.89, 0.24, 3.95], [2.03, 5.84, 3.26], [9.95, 5.63, 4.58]]}}, "density": {"method": "The volume that VASP's r²SCAN+rVV10 gave after the learned potential's quench.", "known_error": "It was 4% from the measured density (root mean square) in 45 oxide glasses and dense films.", "g_per_cm3": 6.24}, "thermal_conductivity": {"method": "Calculated by the harmonic theory of Allen and Feldman, in r²SCAN+rVV10 without spin, by our plane-wave PAW DFT code. That relaxed the cell's atoms again at its volume, to 0.003 eV/Å, and found its force constants by perturbation theory, at 500 eV and Γ. They were interpolated to 4×4×4 wavevectors, with the long-ranged forces of the Born charges. A mode's diffusivity sums its couplings to the others by the heat flux, and we gave that sum's delta function a Gaussian's standard deviation of 1 meV, which is four spacings of the lower half of the modes. The modes have Bose–Einstein statistics, and the structure is frozen at every temperature. Anharmonicity, the long free paths of sound waves, any electrons' heat and a film's interfaces are left out.", "known_error": "It usually reads low, and it failed its check on films. For about 55 bulk oxide glasses at room temperature, it gave a median 0.8 of the measured value, and 0.65 to 1.1 for eight in ten. About a quarter of those were measured as diffusivities, which we multiplied by our own heat capacities. For 19 oxide and nitride films the median was 0.8 too, but that range was 0.5 to 1.6, and it predicted the changes between one laboratory's films no better than assuming none. In–Zn and In–Ga–Zn oxides read 0.45 to 0.75, and no oxide of Hf or Zr could be checked. Other temperatures are nearly unchecked, and the cold values can be much lower still, as Si₃N₄'s was at 100 K.", "at_300_k_w_per_m_k": 0.843, "along_x_y_and_z_at_300_k_w_per_m_k": [0.866, 0.808, 0.856], "by_temperature_w_per_m_k": {"100 K": 0.473, "150 K": 0.625, "200 K": 0.727, "250 K": 0.796, "300 K": 0.843, "400 K": 0.899, "500 K": 0.929, "600 K": 0.947}}, "dielectric_response": {"method": "Perturbation theory in r²SCAN+rVV10 by our DFT code, on a shifted 2×2×2 mesh, with the ions' part from the harmonic modes at Γ. One soft mode can dominate that part in a cell.", "known_error": "These weren't themselves checked against measurements. In 356 oxide cells both constants were a median 2% above those of a method in VASP, whose static constant erred by about 25% against measured oxides. That one was 1.6 to 1.8 times too high for five of nine films with much La or Zr, and only 0.4 to 0.6 of the four highest measured constants, those of Nb₂O₅, SrTa₂O₆, LaLuO₃ and a bismuth borate.", "electronic_dielectric_constant": 4.25, "static_dielectric_constant": 14.1, "mean_born_charges_e": {"Ga": 2.91, "In": 3.22, "O": -2.1, "Zn": 2.2}}, "run_times": ["r²SCAN+rVV10 relaxation, perturbation theory with a field and Allen–Feldman sums in our DFT code (97 atoms): 604 s on 16 vCPUs (AMD EPYC)."]}